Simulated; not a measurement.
{"formula": "RbAlO2", "space_group": "Fd-3m", "property": "electronic permittivity and Born charges", "method": {"name": "HSE06 perturbation theory, with the ions held, on the structure from r²SCAN", "program": "dft", "known_error": "In our tests of HSE06 on 19 crystals without moments, the electronic permittivity was typically 2% from the measured one, and at worst 35% too low."}, "notes": ["The indices and the reflectance, at normal incidence, hold well below the gap and above the vibrations, and the polarisability is by Clausius and Mossotti's relation.", "Tensors have x along a and y in the plane of a and b, and a Born tensor is that of the atom at its site's listed position, with a row for each direction of the field.", "The remaining notes are on the crystal's structure and ground state.", "A real form can lie above another if it is made at high pressure or temperature. DFT can also misrank two forms, as r²SCAN puts rutile above anatase, and hcp Co above bcc.", "The gap in r²SCAN is typically 20 to 30% too narrow, by our tests."], "caution": "Some of these results are doubtful; see the notes after them.", "structure": {"origin_choice": 2, "cell": {"a": 8.024}, "sites": [["Rb", "8a", 0.125, 0.125, 0.125], ["Al", "8b", 0.375, 0.375, 0.375], ["O", "16d", 0.5, 0.5, 0.5]], "relaxed_in": "r²SCAN", "starting_structure": "a calculated one from the Materials Project"}, "values": {"electronic_permittivity": 2.6, "refractive_index": 1.61, "principal_refractive_indices": [1.614, 1.614, 1.614], "birefringence": 0.0, "reflectance_below_the_gap": 0.055, "electronic_polarisability_Å3_per_formula_unit": 5.37, "electronic_permittivity_tensor": [[2.6, 0, 0], [0, 2.6, 0], [0, 0, 2.6]], "born_charges_e": [{"site": "Rb", "mean": 1.26}, {"site": "Al", "mean": 2.51}, {"site": "O", "mean": -1.89, "tensor": [[-1.89, -0.38, -0.38], [-0.38, -1.89, -0.38], [-0.38, -0.38, -1.89]]}]}, "ground_state": {"method": "r²SCAN", "program": "dft", "energy_above_hull_meV_per_atom": 22, "magnetic_order": "none"}, "notes_on_the_results": {"notes": ["The structure's stability wasn't tested in HSE06. In r²SCAN a vibration at Γ is imaginary, at 132i cm⁻¹.", "The remaining notes are on the crystal's structure and ground state.", "The crystal lies 22 meV per atom above another structure of this formula, one from OQMD in space group Pbca."]}, "run_times": {"this_property": ["HSE06 single point (8 atoms, 3×3×3 k-mesh): 7 s on 16 vCPUs (AMD EPYC).", "HSE06 DFPT permittivity and Born charges with their ground state (8 atoms, 3×3×3 k-mesh, further k-points of its own for the field's response): 16 s on 16 vCPUs (AMD EPYC).", "Together these used 6.1 vCPU-minutes."]}}